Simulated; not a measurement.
{"formula": "In3AlN4", "space_group": "Cm", "property": "core-level shift in X-ray photoemission", "of": {"line": "Al 2p", "reference": "aluminium, in space group 225"}, "method": {"name": "r²SCAN without spin–orbit coupling, with a core electron taken out of one atom in a supercell of 64 atoms, and the valence electrons relaxed (ΔSCF). Our own script subtracts the reference crystal's result", "program": "VASP 6.6.1, with our DFT code and pydefect 0.10.1 for a charged supercell's images", "known_error": "In our tests on 31 lines of mostly covalent crystals with a gap and no oxygen or halogen, it missed the measured shifts by 0.3 eV on average, usually too high, and by about 0.9 in diamond, AlN and ZnS, while in ionic oxides most shifts were about 1 eV too high."}, "notes": ["The hole leaves the supercell charged. The screening part includes a correction of +0.31 eV for its periodic images, with the electrons' permittivity of 6.6 to 6.9 that our DFT code gives in r²SCAN.", "Counted from the valence band's top, as the known error's measurements of such crystals are too, a shift tells as much of that top as of the atom's charge. Counted from the Fermi level, as most spectra are, the line would lie higher by up to that top's real distance from the conduction band. The top is r²SCAN's, whose error differs between kinds of state, so a small shift between two crystals with unlike tops may be the functional's.", "A positive shift is a higher binding energy than the reference's. The initial-state part is from the level's depth in the ground state, and the screening part is positive where the hole is screened less well than in the reference. Satellites, vibrations and surfaces are left out.", "The level's depth is from the crystal's own cell, and the screening part from two runs of the supercell with the same settings, with the hole and without. There the hole's atom is a species of its own, and the others may have softer PAW files.", "The reference was calculated at its measured structure."], "structure": {"cell": {"a": 12.596, "b": 3.421, "c": 5.952, "beta": 117.86}, "sites": [["In", "2a", 0, 0, 0], ["In", "2a", 0.2424, 0, 0.9055], ["In", "2a", 0.4867, 0, 0.4897], ["Al", "2a", 0.7442, 0, 0.4169], ["N", "2a", 0.1964, 0, 0.2227], ["N", "2a", 0.4326, 0, 0.0973], ["N", "2a", 0.6818, 0, 0.6555], ["N", "2a", 0.9157, 0, 0.5901]], "relaxed_in": "r²SCAN", "starting_structure": "an ordered model of a disordered alloy, made by putting other elements into a structure from the Materials Project or the Crystallography Open Database and relaxing it with the learned potential PET-OMat"}, "values": {"binding_energy_from_the_valence_band_top_eV": 72.23, "binding_energy_shift_eV": -0.47, "initial_state_part_eV": -1.95, "screening_part_eV": 1.48, "counted_from": "the valence band's top", "reference_counted_from": "the Fermi level"}, "ground_state": {"method": "r²SCAN", "program": "our DFT code", "energy_above_hull_meV_per_atom": 69, "magnetic_order": "none"}, "notes_on_the_results": {"notes": ["The remaining notes are on the crystal's structure and ground state.", "At its size, the gap in r²SCAN is typically 20 to 40% too narrow, by our tests, and can be under half the real one."]}, "run_times": {"this_property": ["Our DFT code, r²SCAN DFPT permittivity and Born charges with their ground state (8 atoms, 288 k-points, further k-points of its own for the field's response): 25 s on 16 vCPUs (AMD EPYC).", "pydefect, image-charge correction: 2 s on 4 vCPUs (AMD EPYC).", "Its runs, timed or not, include those on its reference."]}}